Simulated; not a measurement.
{"formula": "Y4ZnAl", "space_group": "P4/mmm", "property": "a calculation that gave no result", "of": {"calculation": "the spins' linear response", "settings": {"transition": "Néel", "functional": "r2SCAN"}}, "method": {"name": "the spins' linear response, for the crystal as relaxed in r²SCAN", "program": "dft"}, "notes": ["The remaining notes are on the crystal's structure and ground state.", "r²SCAN can give a metal moments that are too large, or that the real one lacks, and can choose the wrong order."], "structure": {"cell": {"a": 3.59, "c": 12.433}, "sites": [["Y", "2g", 0, 0, 0.3519], ["Y", "2h", 0.5, 0.5, 0.1421], ["Zn", "1a", 0, 0, 0], ["Al", "1d", 0.5, 0.5, 0.5]], "relaxed_in": "r²SCAN", "starting_structure": "a calculated one from the Alexandria database"}, "ground_state": {"method": "r²SCAN", "program": "dft", "energy_above_hull_meV_per_atom": 37, "magnetic_order": "antiferromagnetic"}, "notes_on_the_results": {"notes": ["The calculation in r²SCAN gave no ordering temperature. The response couldn't be completed, as happens where a moment dies on the finer mesh or the state is unstable, so there are no values."]}, "run_times": {"this_calculation": ["r²SCAN single point (12 atoms, 60 k-points, spin-polarised, light settings): 19 s on 4 vCPUs (AMD EPYC).", "r²SCAN single point with exchange couplings, stopped by an error (12 atoms, 320 k-points, spin-polarised): 2.6 min on 16 vCPUs (AMD EPYC).", "Together these used 44 vCPU-minutes."]}}